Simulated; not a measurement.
{"formula": "NpIr3B2", "space_group": "P6/mmm", "property": "Mössbauer parameters", "of": {"nucleus": "193Ir"}, "method": {"name": "r²SCAN", "program": "dft", "known_error": "These runs use the DFT code's usual PAW data, as the ground state did."}, "notes": ["The hyperfine field rests on the calculated magnetic order, leaves out its orbital and dipolar parts, which can be as large, and isn't given as a value. It has hardly been tested at this nucleus, and may be several times off.", "Spin–orbit coupling is left out, which can move the gradients at and beside Np and Ir. In our tests it moved some heavy elements' by next to nothing, and Bi's in Bi₂Se₃ by over half.", "The gradients are those of the magnetic state, whose order, uneven filling of the orbitals or slight distortion can give a site a gradient or an asymmetry that the structure's symmetry forbids.", "A range runs over a site's atoms, which the magnetic state makes differ.", "The remaining notes are on the crystal's structure and ground state.", "A partly filled 5f shell has several states in r²SCAN, and a calculation can end in one that is up to 0.1 eV per atom above the lowest, with another gap and another ranking of the magnetic orders. In our tests, r²SCAN's volumes for metals with moments on uranium, plutonium or americium ran from 6% too small to 15% too large.", "The ground state's moments on neptunium are the spins alone, without the orbital moments that spin–orbit coupling brings. The real moments on neptunium, and their order, may be quite different, and in many such metals they vanish.", "DFT can miss strong correlation in the 5f bands of neptunium, so the real states at the Fermi level may be quite different.", "r²SCAN can give a metal moments that are too large, or that the real one lacks, and can choose the wrong order."], "caution": "The crystal's structure or ground state is in some doubt; see the notes after the results.", "values": {"sites": {"Ir": {"isomer_shift_mm_per_s": {"from": -0.04, "to": 0.03}, "quadrupole_splitting_mm_per_s": {"from": 1.2, "to": 1.5}, "Vzz_1e21_V_per_m2": {"from": 7.46, "to": 9.33}, "asymmetry": {"from": 0.45, "to": 0.54}, "Vzz_axis": "along c", "contact_hyperfine_field_T": null}}}, "structure": {"cell": {"a": 5.549, "c": 3.043}, "sites": [["Np", "1a", 0, 0, 0], ["Ir", "3g", 0.5, 0, 0.5], ["B", "2c", "1/3", "2/3", 0]], "relaxed_in": "r²SCAN", "starting_structure": "a calculated one, made by putting other elements into a structure from the Materials Project or the Crystallography Open Database and relaxing it with the learned potential PET-OMat"}, "ground_state": {"method": "r²SCAN", "program": "dft", "energy_above_hull_meV_per_atom": 0, "magnetic_order": "ferromagnetic", "kind_of_order_is_decided_in_this_method": false}, "notes_on_the_results": {"notes": ["The parameters are for atoms at rest. Velocities are for the γ ray of 73 keV. The splitting has the sign of eQVzz, for the ground level's tabulated quadrupole moment Q of +751 mb (Stone, IAEA, INDC(NDS)-0833, 2021).", "At Ir the calculation gives a contact hyperfine field of −31.9 to −26.2 T, counted as positive along the crystal's net spin moment.", "By Löwdin's projections in the DFT code, Ir's d orbitals hold 7.81 electrons, and dxy + dx²−y² − (dxz + dyz)/2 − dz² is +0.06, with z along the axis of Vzz. These counts move charge from anions to cations, so they compare only between sites with like neighbours, and to about 0.03 electron. A positive imbalance makes Vzz more positive, but uneven p orbitals, which aren't counted, often outweigh it.", "The isomer shift is against Ir metal, from the density at the nucleus by a straight line that is fitted to the measured shifts of 7 sites. So few sites make the known error itself unsure, and five of them are complex ions, which we calculated in salts of our own choice.", "The remaining notes are on the crystal's structure and ground state.", "The magnetic order is undecided, since an order that lay near or below parallel spins in rougher runs has no final run on this structure.", "A distortion to a lower symmetry shifts atoms by up to 0.02 Å, which is averaged out in the structure that is given."]}, "run_times": {"this_property": ["r²SCAN single point with electric field gradients (24 atoms, 576 k-points, spin-polarised): 9.0 min on 16 vCPUs (Intel Xeon).", "r²SCAN single point with electric field gradients on a coarser k-mesh as a check (24 atoms, 294 k-points, spin-polarised): 78 s on 16 vCPUs (Intel Xeon).", "r²SCAN single point (24 atoms, 720 k-points, spin-polarised): 4.9 min on 16 vCPUs (AMD EPYC).", "Together these used 4.0 vCPU-hours."]}}